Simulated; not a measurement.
{"film": "amorphous In–Ga–Zn oxide (In:Ga:Zn = 4:2:3)", "defect": "one H in an oxygen vacancy", "series": "Single H atoms in oxygen vacancies in amorphous In–Ga–Zn oxide (In:Ga:Zn = 4:2:3), from site to site", "method": "Plane-wave PAW DFT in our DFT code, at the one k-point (¼, ¼, ¼) and at the film's own fixed lattice. r²SCAN found the structures, with the middle of a smooth cutoff at 330 eV in the searches and then at 540 eV. HSE06, DD-PBE0 and HISS are single points at those structures, at 510 eV. DD-PBE0 has 1/ε∞ = 0.267 of exact exchange, by the film's calculated ε∞, and HISS is a double range-separated hybrid. An even number of electrons was relaxed without spin, and then tested for a lower magnetic state in r²SCAN, but in the hybrids only at saddles with a narrow gap. \"HSE06, relaxed\" is no single point, but has each structure converged again in HSE06. At each charge DFT relaxed starting structures about the site, and for a full shell that stayed there a learned potential proposed more. The lowest form at the site was taken, which needn't be the lowest in the cell. Where hops were searched, it then settled, step by step, into any lower minimum that it reaches with its electrons kept, either over less than 0.2 eV or, if that minimum is no hop away, by a way no higher than its lowest hop. Values are for the settled form unless they say otherwise. Only forms with the H on metal were searched, and a hydroxyl beside trapped electrons may lie lower. Further electrons count as the defect's if a metal within 4.2 Å of the H has a good share of them, so their trap may be a new bond beside it. Some starts at −1 moved metals or an O by 1 to 3 Å to make room for one, and how fast such a form arises is unknown. The learned potential followed up only the first round of those starts, and only where that gave a new or lower form. A formation energy has the Fermi level at the conduction edge, counts O from ½O₂ and H from ½H₂ at rest, and has Kumagai and Oba's correction for a charge's images. A level (q/q′) is the Fermi level at which those charges tie. Levels are counted from the same method's conduction edge in the perfect cell, with its atoms at rest, so a negative one is in the gap and a positive one in the band. That edge is at Γ, from a 2×2×2 mesh. Electrons that spread over more than a quarter of the atoms are the band's, and give no value. Atoms' shares and charges, lengths and harmonic wavenumbers are r²SCAN's. A free energy adds the ideal gas and three modes for each atom that comes or goes, and no other change in the film's vibrations or edges. To see whether the glass itself had relaxed, each full shell's form was undone, with any missing O put back in the best of up to 25 holes. A form one hop away wasn't, and may include such a gain. It's the end of one of the lowest few hops, and others may end lower. In, Ga and Zn count as bonded to O within 2.65, 2.35 and 2.5 Å, and to H within 2.45, 2.2 and 2.25. A bond to O is broken or made if it passes that by 0.15 Å on both sides. Coordinates are in Å from the O, the vacant site, the H or the middle of two H.", "film's_making": "The film is modelled by 6 cubic, periodic and stoichiometric cells of 168 atoms, with no surface and no hydrogen of their own. A learned potential cooled each from a melt, at 10 K/ps from 1,900 to 700 K, at no pressure. 2 more of this film's cells were dropped for beginning to crystallise. r²SCAN relaxed the cells to zero pressure, though a cube keeps a shear stress of about 1 GPa, and aged them: it put a vacancy (neutral, and +2) or a proton at each O, or a hydride beside each metal atom, relaxed, undid that and relaxed again, and kept any form that was over 0.04 eV lower with no O–O or metal–metal bond. A wider search can still find lower ones. A sputtered or ALD film isn't made so, and its structure may differ.", "known_errors": "At 34 sites r²SCAN's search was repeated with twice the effort and another seed. Of their 60 forms, 49 kept their energy within 0.05 eV. Seven came out lower, by up to 0.4 eV (about 30% of r²SCAN's gap), and four higher, by up to 0.75. Forms in five compositions were relaxed again in cells eight times as large, in r²SCAN at the lower cutoff and with no new search. Some bare vacancies then gave their electrons to the band, and fell by 0.4 to 1.5 eV (30% of r²SCAN's gap or more), so the small cell can hold forms that a film wouldn't. They were all three neutral ones whose filled level lay within 0.3 eV of the conduction edge, three of 13 from there to 0.7, and seven of nine at +1 within 0.6, but none of 13 deeper forms. With electrons kept at the defect, 39 levels moved by 0.05 eV (root mean square; 4% of that gap), and 81 formation energies by 0.06, but 20 others, in which more than five atoms move over 0.5 Å, by 0.18 (15%). At the same structures, 16 r²SCAN levels differed in VASP by 0.04 eV, and 40 formation energies by 0.07 (root mean squares; 3 and 5% of the gap). From each method's conduction edge, 29 levels lay on average 0.57 eV higher in r²SCAN than in the RPA with G₀W₀'s edge, and 0.40 higher in HSE06 (19 and 14% of G₀W₀'s gap). DD-PBE0's and HISS's differed from the RPA's by 2 and 5% of it (root mean squares), though their gaps are 17% wider. Those tests were made before starts that rearrange the film were added at −1. With about twice the starts, that form's energy then stayed within 0.05 eV at 11 of 16 sites, fell at two, by up to 0.7 eV (about half of r²SCAN's gap), and rose at three, by up to 0.5. In cells eight times as large, 20 forms with two electrons trapped beside one H were relaxed again too. Five of the nine whose filled level lay over r²SCAN's conduction edge or within 0.3 eV of it gave them to the band, but none of 11 deeper ones. With their electrons kept, their levels moved by 0.05 eV (root mean square; 3% of r²SCAN's gap). ", "lab_check": "We found no measured thermodynamic level or formation energy of this defect in an amorphous film, so those and their trends with composition are unchecked. In crystalline ZnO, r²SCAN makes H on an O site a shallow donor, as is observed. Five of hydrogen's harmonic wavenumbers in crystalline ZnO and In₂O₃ were 5.3% from measured ones in r²SCAN (root mean square, with the stretches' anharmonicity taken out), which just misses our bar of 5%. This defect's two were 8% low and 5% high. HSE06's gap of amorphous InGaZnO₄ is 21% under measured ones, and DD-PBE0's and HISS's are 8 to 9% over.", "cell": {"atoms": "In32 Ga16 Zn24 O96", "side_Å": 13.0, "film's_density_g/cm³": 6.04}, "site": "cell 3, site 149 (InGaZn2), an O that was chosen at random, apart from its cell's others, but its defect then led to a lower form of the cell, in which it needn't be a typical one", "that_O_in_the_perfect_film": {"its_metals_(and_how_many_O_each_has)": "Ga at 1.88 Å (4 O), Zn at 1.97 Å (4 O), Zn at 2.04 Å (4 O), In at 2.41 Å (6 O)", "Bader_charge_e": -1.31, "electron's_potential_energy_over_the_mean_at_O_eV": -0.29, "atoms_within_3.5_Å_xyz": "O 0.00 0.00 0.00; Ga -1.82 0.30 -0.33; Zn 0.65 0.72 1.71; Zn 0.95 -0.89 -1.56; In -0.59 -2.08 1.06; O -0.20 -2.51 -1.01; O -2.49 -0.83 1.04; O -1.96 -0.47 -1.98; O -0.16 -0.72 2.79; O -0.49 2.28 2.02; O 1.29 0.40 -2.95; O -2.58 1.98 -0.16; O 2.44 1.49 1.77; Zn -0.37 1.40 -3.11"}, "cell's_gap_eV": {"r²SCAN": 1.14, "HSE06": 2.23, "DD-PBE0": 3.08, "HISS": 3.12, "HSE06, relaxed": 2.31}, "calculated_static_permittivity_in_the_correction": 13.1, "charges": [{"charge": "+1", "starting_structures": "28", "hydrogen_is": "H on metal", "hydrogen": [{"nearest_O_Å": 2.698, "its_metals": "Zn at 1.70 Å (3 O), Zn at 1.71 Å (3 O)", "Bader_charge_e": -0.46}], "from_the_chosen_site_Å": 0.77, "film's_change": {"furthest_move": "Ga by 1.06 Å", "move_over_0.5_Å": "1 Ga, 2 O and 1 Zn", "bonds_broken": "1 Zn–O", "bonds_made": "1 In–O and 1 Ga–O"}, "atoms_within_3.5_Å_xyz": "H 0.00 0.00 0.00; Zn -0.08 0.70 1.54; Zn 0.36 -0.79 -1.48; O -0.95 -2.33 -0.96; In -1.41 -2.12 1.11; O 1.68 1.55 1.76; O -0.91 -0.69 2.70; O 0.53 0.42 -2.94; O -1.25 2.21 1.89; O 1.78 -2.07 -1.86; O -2.66 -0.30 -1.98; O 0.48 -3.01 1.40; O -3.22 -0.82 1.04", "H's_wavenumbers_cm⁻¹": [1624, 587, 472], "formation_energy_eV": {"r²SCAN": 3.16, "HSE06": 3.23, "DD-PBE0": 3.62, "HISS": 3.85, "HSE06, relaxed": 3.29}, "of_which_the_images'_correction_in_r²SCAN_eV": 0.09, "to_add_for_a_free_energy_eV": {"for its H, against 0.05 bar of H₂": {"100 °C": 0.28}, "note": "Those two gases can't be in equilibrium together. In H₂, water sets a far lower potential for O, which wasn't calculated."}}, {"charge": "0", "starting_structures": "11, of which 5 gave electrons to the conduction band and 1 trapped their charge elsewhere in the film", "hydrogen_is": "H on metal", "hydrogen": [{"nearest_O_Å": 2.689, "its_metals": "Zn at 1.68 Å (3 O), Zn at 1.70 Å (3 O)", "Bader_charge_e": -0.46}], "trapped_electrons": {"of_the_highest_filled_level": "Ga with 3 O has 26% (and gains 0.46 e)"}, "from_the_chosen_site_Å": 1.24, "film's_change": {"furthest_move": "Zn by 0.30 Å"}, "trapped_electrons'_Kohn–Sham_level_eV": {"r²SCAN": 0.21, "HSE06": -0.21, "DD-PBE0": -0.96, "HISS": -0.66, "HSE06, relaxed": -0.37}, "formation_energy_eV": {"r²SCAN": 4.48, "HSE06": 4.42, "DD-PBE0": 4.46, "HISS": 4.81, "HSE06, relaxed": 4.4}}, {"charge": "−1", "starting_structures": "74, of which 44 gave electrons to the conduction band, 3 trapped their charge elsewhere in the film and 2 went to another place or bonding", "hydrogen_is": "H on metal", "hydrogen": [{"nearest_O_Å": 2.545, "its_metals": "Zn at 1.71 Å (2 O), Zn at 1.82 Å (4 O)", "Bader_charge_e": -0.47}], "trapped_electrons": {"of_the_highest_filled_level": "In with 4 O has 21% (and gains 0.73 e), Zn with 2 O has 17% (and gains 0.57 e)", "closest_of_those_metals": "In–Zn at 2.67 Å, against 3.55 in the perfect film"}, "from_the_chosen_site_Å": 1.29, "film's_change": {"furthest_move": "O by 3.14 Å", "move_over_0.5_Å": "6 O and 2 Zn", "bonds_broken": "1 In–O and 4 Zn–O", "bonds_made": "1 In–O, 1 Ga–O and 3 Zn–O"}, "atoms_within_3.5_Å_xyz": "H 0.00 0.00 0.00; Zn 1.00 0.13 -1.38; Zn -0.53 1.28 1.18; O -1.60 1.88 -0.62; In -1.79 -1.63 0.98; O 2.76 -0.29 0.04; O 0.09 -2.54 1.25; O -1.32 -0.14 2.52; O 1.25 2.07 1.60; O 1.29 -1.63 -2.08; In 1.94 -1.69 1.52; O -1.72 -2.37 -0.96; In 0.31 -3.19 -0.98; Ga -3.23 0.98 -0.47", "H's_wavenumbers_cm⁻¹": [1295, 859, 670], "trapped_electrons'_Kohn–Sham_level_eV": {"r²SCAN": -0.74, "HSE06": -1.41, "DD-PBE0": -2.21, "HISS": -1.99, "HSE06, relaxed": -1.45}, "formation_energy_eV": {"r²SCAN": 4.43, "HSE06": 4.04, "DD-PBE0": 3.69, "HISS": 3.97, "HSE06, relaxed": 4.03}, "of_which_the_images'_correction_in_r²SCAN_eV": 0.1, "to_add_for_a_free_energy_eV": {"note": "Those two gases can't be in equilibrium together. In H₂, water sets a far lower potential for O, which wasn't calculated."}}], "level_(+1/−1)_from_the_conduction_edge_eV": {"r²SCAN": 0.64, "HSE06": 0.4, "DD-PBE0": 0.04, "HISS": 0.06, "HSE06, relaxed": 0.37}, "stable_charge_at_the_conduction_edge,_before_any_hop": {"r²SCAN": "+1", "HSE06": "+1", "DD-PBE0": "+1", "HISS": "+1", "HSE06, relaxed": "+1"}, "those_methods_agree_on_it": true, "notes": ["Adding this defect and undoing it lowered the cell by 0.27 eV in r²SCAN, so the search began again from the lower cell, in which the chosen O may have moved, and all values are counted from that.", "At charge 0, in r²SCAN, HSE06 and relaxed HSE06, the highest filled level lies over the conduction edge or within 0.6 eV of it, so in a larger cell the band may take its electrons."], "note_on_the_runs": "A run of rough relaxations has up to four, with the time of all and the steps of the longest.", "run_times": ["rough r²SCAN relaxations of a search, in our DFT code, 48 runs (168 atoms): 34 to 1,039 s each on 8 vCPUs (AMD EPYC).", "relaxations with a learned potential, and not DFT, 4 runs (168 atoms): 5 to 7 s each on one shared H100.", "rough r²SCAN relaxations of a search, in our DFT code, 53 runs (168 atoms): 214 to 3,902 s each on 4 vCPUs (AMD EPYC, Intel Xeon).", "r²SCAN relaxation and single point, in our DFT code, 6 runs (168 atoms): 195 to 300 s each on 8 vCPUs (AMD EPYC).", "single points in HSE06, DD-PBE0, HISS, with the search for lower states, in our DFT code, 2 runs (168 atoms): 38 to 58 s each on one H200.", "HSE06 relaxation and single point, in our DFT code, 2 runs (168 atoms): 25 to 30 s each on one H200.", "r²SCAN force constants by finite differences, in our DFT code, 3 runs (168 atoms): 245 to 309 s each on 8 vCPUs (AMD EPYC, Intel Xeon).", "single points in HSE06, DD-PBE0, HISS, with the search for lower states, in our DFT code, 2 runs (168 atoms): 52 to 134 s each on one H100.", "HSE06 relaxation and single point, in our DFT code, 2 runs (168 atoms): 44 to 71 s each on one H100.", "the molecule O₂ in each method, in our DFT code (2 atoms): 291 s on 8 vCPUs (AMD EPYC).", "the molecule H₂ in each method, in our DFT code (2 atoms): 179 s on 8 vCPUs (AMD EPYC).", "single points in r²SCAN, HSE06, DD-PBE0, HISS, with the search for lower states, in our DFT code (168 atoms): 123 s on one H200.", "single points in HSE06, with the search for lower states, in our DFT code (168 atoms): 36 s on one H200."]}